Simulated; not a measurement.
{"material": "amorphous Ni₅₅Hf₂₅Zr₂₀", "nominal_atomic_percent": {"Hf": 25.0, "Ni": 55.0, "Zr": 20.0}, "how_its_cells_were_made": "The learned potential PET-MAD-S 1.6 cooled 6 melts of about 100 atoms (starting temperature 2100 to 2400 K) at 17 to 19 K/ps, with its pressure corrected to DFT's, to 45% of their starting temperature, and then to 300 K in a few ps. VASP, in r²SCAN at one k-point, without spin, then relaxed each glass's atoms and volume at 0 K. So fast a quench leaves more disorder than a real glass has, and the composition may really crystallise or unmix.", "cell": "Number 5 of 6. One cell's values scatter about the glass's.", "atoms_in_the_cell": {"Hf": 25, "Ni": 55, "Zr": 20}, "structure": {"method": "A learned potential's quench, relaxed in r²SCAN by VASP.", "cubic_cell_side_angstrom": 11.595, "positions_angstrom": {"Hf": [[6.04, 7.44, 0.11], [6.88, 0.43, 6.89], [6.63, 2.24, 4.39], [0.91, 10.15, 8.58], [3.68, 9.88, 10.18], [5.58, 9.0, 3.14], [9.76, 9.77, 0.28], [8.93, 7.72, 7.84], [9.97, 2.99, 9.06], [2.13, 4.69, 2.32], [2.69, 8.07, 0.87], [4.35, 11.17, 5.34], [6.95, 3.39, 8.11], [7.04, 7.01, 5.22], [0.56, 7.34, 6.83], [8.49, 5.55, 10.24], [1.47, 10.26, 5.52], [0.65, 10.23, 2.15], [4.67, 5.09, 7.03], [6.85, 10.57, 10.41], [9.04, 2.93, 0.65], [10.26, 0.32, 7.17], [9.58, 7.96, 2.9], [1.66, 3.12, 9.79], [3.52, 5.82, 9.99]], "Ni": [[11.54, 3.0, 0.18], [2.26, 0.42, 3.69], [5.95, 5.61, 9.51], [8.94, 7.23, 0.56], [1.51, 5.8, 11.56], [9.72, 10.52, 2.89], [11.01, 3.24, 2.57], [10.11, 3.0, 4.86], [7.67, 2.67, 10.27], [10.62, 9.38, 7.02], [0.74, 1.3, 8.28], [10.5, 5.67, 8.26], [9.85, 10.18, 9.35], [3.56, 7.09, 3.12], [5.07, 2.37, 6.8], [5.85, 1.26, 9.21], [7.24, 7.07, 2.56], [9.86, 7.28, 5.33], [1.32, 5.4, 8.48], [7.67, 5.23, 1.11], [2.75, 3.37, 7.35], [6.69, 4.43, 5.6], [2.01, 0.28, 10.31], [5.25, 10.59, 8.23], [1.64, 1.16, 5.96], [3.04, 9.67, 3.28], [6.43, 1.33, 0.2], [8.81, 2.36, 6.72], [8.14, 8.33, 10.19], [8.92, 2.14, 3.05], [11.59, 7.9, 1.1], [11.19, 4.81, 10.3], [8.72, 0.72, 4.92], [8.75, 0.58, 11.1], [4.4, 3.37, 9.21], [7.12, 5.93, 7.54], [3.14, 9.46, 7.51], [7.9, 10.0, 7.96], [11.39, 5.14, 4.19], [0.88, 9.72, 11.11], [4.07, 5.85, 1.03], [2.79, 10.9, 0.87], [4.25, 3.02, 2.05], [6.78, 2.96, 2.05], [6.13, 9.36, 6.13], [6.56, 11.23, 4.29], [11.01, 9.41, 4.63], [3.11, 6.98, 7.67], [2.14, 8.01, 9.55], [8.41, 0.83, 8.83], [10.53, 0.87, 1.52], [3.08, 3.79, 0.1], [7.51, 9.17, 1.32], [1.06, 2.99, 4.22], [5.17, 10.08, 0.75]], "Zr": [[1.01, 7.46, 3.57], [3.76, 8.05, 5.49], [1.61, 1.69, 1.57], [10.79, 5.47, 1.17], [2.27, 5.38, 5.31], [9.23, 4.94, 6.32], [5.33, 5.16, 3.28], [3.35, 0.79, 7.98], [4.11, 1.36, 11.04], [8.66, 4.74, 3.35], [11.28, 7.5, 10.07], [11.17, 0.77, 4.1], [5.76, 8.06, 8.42], [11.21, 0.62, 10.63], [7.74, 0.13, 1.98], [8.55, 9.81, 5.27], [5.74, 4.03, 11.53], [3.52, 2.65, 4.68], [4.64, 0.48, 2.42], [0.33, 3.36, 6.71]]}}, "density": {"method": "The volume that VASP's r²SCAN gave after the learned potential's quench.", "known_error": "Against 31 measured amorphous metals it was 3% high on average, and its root-mean-square error in a change was 9%.", "g_per_cm3": 10.1}, "resistivity": {"method": "Calculated by the Kubo–Greenwood formula, in r²SCAN without spin, by our plane-wave PAW DFT code, at 500 eV on a shifted 3×3×3 mesh. The formula's delta function is broadened to a half-width of 0.1 eV at 1/e of its height. The conductivity is averaged over the axes. The structure is VASP's relaxed one, with no thermal motion, so the temperature enters only by the Fermi function. Spin–orbit coupling, localisation beyond the cell, and a real sample's impurities, voids and surfaces are left out.", "known_error": "It narrowly missed our bar on 93 measured amorphous metals with under 40% of Mn, Fe and Co. It was about 10% low on average, and the root-mean-square error of the logarithm was 26% (32% among films), against 53% for one constant. By a split made afterwards, the 71 that are based on transition metals give 21% against 28%, with 83% of clearly different pairs in the right order, where our bar is 85%. All ten that measure over 300 µΩ cm came out at 0.4 to 0.7 of that. Only one of the 93 held nitrogen, and none was a boride or phosphide of an early transition metal.", "at_300_k_microohm_cm": 169.0, "at_other_broadenings_microohm_cm": {"0.05 eV": 173.0, "0.2 eV": 171.0, "0.4 eV": 170.0}, "notes_on_the_results": {"cautions": ["Among the checked alloys that were calculated at 100 to 200 µΩ cm, one constant did as well as this method (22%), so a small difference from another such alloy may not be real."]}}, "density_of_states": {"method": "Our sums over the same levels, in r²SCAN without spin, by our plane-wave PAW DFT code, each broadened by exp(−x²/s²) with s = 0.15 eV, and counting both spins.", "known_error": "It wasn't checked against measurements. A measured Sommerfeld coefficient is larger than the bare one, by the electrons' coupling to vibrations and spins.", "at_the_fermi_level_per_ev_and_atom": 0.76}, "run_times": ["r²SCAN ground state and Kubo–Greenwood sums in our DFT code (100 atoms): 447 s on 16 vCPUs (AMD EPYC)."]}